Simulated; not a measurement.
{"formula": "BaSiO3", "space_group": "C2/c", "property": "elastic stiffness", "method": {"name": "r²SCAN, from the stresses under strains of about 1% with the atoms relaxed, at 0 K", "program": "dft", "known_error": "In our tests of r²SCAN on semiconductors and insulators without moments, the bulk modulus was typically 6% from the measured one (167 crystals), and the shear modulus 4%, mostly too high (57)."}, "notes": ["The constants are the independent ones, in Voigt's notation, with x along a and y in the plane of a and b.", "The first three moduli are a polycrystal's, as Hill's means of Reuss's and Voigt's bounds, and they give the sound speeds and the Debye temperature. The hydrostatic bulk modulus is a single crystal's, in the limit of zero pressure. The minimum conductivity is Cahill's estimate of what vibrations alone would carry in the same solid fully disordered, at high temperature, and isn't the crystal's.", "An elastically stable crystal can still have unstable vibrations.", "The remaining notes are on the crystal's structure and ground state.", "The gap in r²SCAN is typically 20 to 30% too narrow, by our tests."], "values": {"bulk_modulus_GPa": 68.8, "shear_modulus_GPa": 33.6, "young_modulus_GPa": 86.8, "poisson_ratio": 0.29, "elastically_stable": true, "elastic_constants_GPa": {"C11": 93.3, "C12": 42.6, "C13": 55.5, "C22": 95.6, "C23": 57.3, "C33": 137, "C44": 41.1, "C55": 43.8, "C66": 31.4, "C15": 3.3, "C25": -3.2, "C35": 4.7, "C46": 2.9}, "density_g_per_cm3": 4.14, "hydrostatic_bulk_modulus_GPa": 66.9, "bulk_modulus_bounds_GPa": [66.9, 70.7], "shear_modulus_bounds_GPa": [32.7, 34.6], "universal_anisotropy_index": 0.36, "bulk_over_shear_modulus": 2.05, "young_moduli_along_x_y_z_GPa": [65.4, 65.6, 90.1], "linear_compressibilities_along_x_y_z_per_TPa": [6.68, 6.29, 1.97], "longitudinal_sound_speed_km_per_s": 5.24, "transverse_sound_speed_km_per_s": 2.85, "mean_sound_speed_km_per_s": 3.18, "debye_temperature_K": 367, "minimum_lattice_thermal_conductivity_W_per_m_K": 0.92}, "measured": ["Measured on BaSiO3 (orthorhombic, P212121): density 4.399 g/cm³ (298 K).", "Measured on BaSiO3 (monoclinic): density 4.4 g/cm³."], "structure": {"cell": {"a": 12.977, "b": 7.513, "c": 11.343, "beta": 111.82}, "sites": [["Ba", "4c", 0.25, 0.25, 0], ["Ba", "8f", 0.0879, 0.2376, 0.4991], ["Si", "4e", 0, 0.8208, 0.25], ["Si", "8f", 0.1188, 0.463, 0.2466], ["O", "4e", 0, 0.3796, 0.25], ["O", "8f", 0.0448, 0.0763, 0.8826], ["O", "8f", 0.101, 0.316, 0.748], ["O", "8f", 0.125, 0.4121, 0.1128], ["O", "8f", 0.2145, 0.4122, 0.379]], "relaxed_in": "r²SCAN", "starting_structure": "a calculated one from the Alexandria database"}, "ground_state": {"method": "r²SCAN", "program": "dft", "energy_above_hull_meV_per_atom": 0, "magnetic_order": "none"}, "run_times": {"this_property": ["r²SCAN relaxation in a fixed cell for the elastic constants, 9 runs (30 atoms, 48 k-points): from 12 s (1 step) to 59 s (6 steps) on 16 vCPUs (AMD EPYC), summing to 4.9 min."]}}